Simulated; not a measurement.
{"formula": "LiGdPtSn", "space_group": "F-43m", "property": "Mössbauer parameters", "of": {"nucleus": "155Gd"}, "method": {"name": "r²SCAN", "program": "dft", "known_error": "In our tests its isomer shifts missed 17 measured ones by 0.02 mm/s on average, of a range of 0.7."}, "notes": ["The parameters are for atoms at rest. Velocities are for the γ ray of 86.5 keV. The coupling is eQVzz, for the ground level's tabulated quadrupole moment Q of +1270 mb (Stone, IAEA, INDC(NDS)-0833, 2021).", "The isomer shift is against a source in SmPd₃, from the density at the nucleus by a straight line that is fitted to the measured shifts of 17 sites. Thirteen of those sites are in closely related silicides, and none is in an oxide. In our tests on three metals, Vzz was 0.4 to 1.6 times the measured one.", "Spin–orbit coupling is left out, which can move the gradients at and beside Gd, Pt and Sn. In our tests it moved some heavy elements' by next to nothing, and Bi's in Bi₂Se₃ by over half.", "The gradients are those of the magnetic state, whose order, uneven filling of the orbitals or slight distortion can give a site a gradient or an asymmetry that the structure's symmetry forbids.", "The remaining notes are on the crystal's structure and ground state.", "In an intermetallic compound, boride, carbide or silicide of a transition metal, the gap in r²SCAN can be too wide as well as too narrow.", "r²SCAN can choose the wrong magnetic order, or give one to a crystal that really has none."], "values": {"sites": {"Gd": {"isomer_shift_mm_per_s": 0.35, "quadrupole_coupling_mm_per_s": -0.04, "Vzz_1e21_V_per_m2": -0.083, "asymmetry": 0, "Vzz_axis": "along ⟨111⟩ (along its bonds to Li and Pt)"}}}, "structure": {"cell": {"a": 6.743}, "sites": [["Li", "4a", 0, 0, 0], ["Gd", "4c", 0.25, 0.25, 0.25], ["Pt", "4b", 0.5, 0.5, 0.5], ["Sn", "4d", 0.75, 0.75, 0.75]], "relaxed_in": "r²SCAN", "starting_structure": "a calculated one from the Open Quantum Materials Database"}, "ground_state": {"method": "r²SCAN", "program": "dft", "energy_above_hull_meV_per_atom": 0, "magnetic_order": "antiferromagnetic"}, "notes_on_the_results": {"notes": ["No hyperfine field is given, since in our tests at Eu and Gd its contact part was 3 to 8 times the whole measured field.", "The structure's symmetry would allow no gradient at Gd, but the magnetic order, or a distortion too slight to be shown, breaks that symmetry."]}, "run_times": {"this_property": ["r²SCAN single point with electric field gradients (8 atoms, 256 k-points, spin-polarised): 55 s on 4 vCPUs (Intel Xeon)."]}}